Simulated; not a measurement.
{"formula": "Sr4MnRuO8", "space_group": "Cmmm", "property": "effective masses", "method": {"name": "r²SCAN+U without spin–orbit coupling or phonons, as the bare bands' conductivity masses, averaged over each edge's carriers at 300 K", "program": "The DFT code and BoltzTraP2 26.3.1"}, "notes": ["A carrier's mass is the harmonic mean over directions.", "The distance to the next band is the least at one k-point, among the states within 0.1 eV of the edge.", "The moments are held in their order, which a real crystal may have lost at 300 K. Another order, even of nearly the same energy, can halve or double a heavy mass.", "Values are capped at 50 mₑ. A heavier mass is only rough, and the interpolation's noise can make it far too light.", "These masses can depend strongly on the U, and with the same U two codes differed by a quarter in one of our tests. Real carriers in such a crystal may hop as small polarons, which are left out.", "The remaining notes are on the crystal's structure and ground state.", "r²SCAN+U can choose the wrong magnetic order, or give one to a crystal that really has none."], "caution": "Some of these results are doubtful; see the notes after them.", "values": {"electron_mass_mₑ": 6.5, "electron_masses_by_direction_mₑ": {"along a": 4.2, "along c": 4.5, "along b": "over 50"}, "electron_density_of_states_mass_mₑ": 13, "effective_density_of_conduction_states_at_300_K_per_cm3": 1.1e+21, "distance_to_the_next_conduction_band_of_its_spin_eV": 0.0, "hole_mass_mₑ": 0.51, "hole_masses_by_direction_mₑ": {"along a": 0.34, "along c": 0.34, "along b": "over 50"}, "hole_density_of_states_mass_mₑ": 1.7, "effective_density_of_valence_states_at_300_K_per_cm3": 5.4e+19, "distance_to_the_next_valence_band_of_its_spin_eV": 1.27}, "structure": {"cell": {"a": 5.573, "b": 12.382, "c": 5.572}, "sites": [["Sr", "4i", 0, 0.3553, 0], ["Sr", "4j", 0, 0.1423, 0.5], ["Mn", "2a", 0, 0, 0], ["Ru", "2c", 0.5, 0, 0.5], ["O", "4i", 0, 0.1567, 0], ["O", "4j", 0, 0.3391, 0.5], ["O", "8o", 0.2559, 0, 0.256]], "relaxed_in": "r²SCAN+U (U = 1.7 eV on Mn)", "starting_structure": "a calculated one from the Materials Project"}, "ground_state": {"method": "r²SCAN+U", "program": "dft", "energy_above_hull_meV_per_atom": 0, "magnetic_order": "antiferromagnetic", "kind_of_order_is_decided_in_this_method": false}, "notes_on_the_results": {"notes": ["Electrons: 4.22 mₑ along a, 4.46 along c and over 340 along b, with a harmonic mean of 6.47. Their density-of-states mass, with all bands and valleys, is 12.7 mₑ. At the edge's own wavevector, the next band of its spin lies 0.04 eV higher. Among the states within 0.1 eV of the edge, that vertical distance falls to zero.", "Holes: 0.34 mₑ along a, 0.34 along c and over 33000 along b, with a harmonic mean of 0.51. Their density-of-states mass, with all bands and valleys, is 1.67 mₑ. At the edge's own wavevector, the next band of its spin lies 1.39 eV lower. Among the states within 0.1 eV of the edge, that vertical distance falls to about 1.27 eV.", "The gap of these bands, 0.33 eV, is well under HSE06's, 1.38, but HSE06 can overstate the gaps of such compounds, so either may be the nearer.", "The real crystal may be a metal, without these band edges.", "The magnetic cell is twice as large as the crystal's primitive cell. That folds the bands, so the next band can be the same one, brought from another wavevector.", "The remaining notes are on the crystal's structure and ground state.", "The magnetic order is undecided, since the lowest states are too close to rank with confidence.", "The gap depends on the order: in r²SCAN+U and on the same k-points, another state, with a net moment of 1.0 μB per formula unit, has a gap that is 0.10 eV narrower.", "The crystal has moments on Ru, which has no U, and in our tests on such compounds the gap in r²SCAN+U was typically a third of HSE06's.", "The ground state leaves out spin–orbit coupling, which is strong on Ru, and can change or remove the moments, and with them the order and any gap."], "on_the_method": {"known_error": "We have no test on magnets or on bands as narrow as its electrons', whose masses depend strongly on the functional and the U, and whose real carriers often hop as small polarons."}}, "run_times": {"this_property": ["r²SCAN+U single point with band energies, 7 runs (28 atoms, 120 k-points, spin-polarised): from 23 s (bands at 2 k-points) to 2.3 min (bands at 320 k-points) on 16 vCPUs (AMD EPYC), summing to 9.4 min.", "BoltzTraP2, band interpolation and Boltzmann transport (28 atoms, 10 bands, 705 irreducible k-points): 18 s on 4 vCPUs (Intel Xeon).", "Together these used 2.5 vCPU-hours."]}}